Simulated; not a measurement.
{"material": "amorphous Al₅₈Si₃₅Ba₇ oxide", "nominal_atomic_percent": {"Al": 21.97, "Ba": 2.65, "O": 62.12, "Si": 13.26}, "how_its_cells_were_made": "The learned potential PET-MAD-S 1.6 cooled 6 melts of about 100 atoms (starting temperature 3600 to 4300 K) at 79 to 94 K/ps, with its pressure corrected to DFT's, to 45% of their starting temperature, and then to 300 K in a few ps. VASP, in r²SCAN+rVV10 without spin, then relaxed each glass's atoms and volume at 0 K. Springs kept the hot anions from pairing. So fast a quench leaves more disorder than a real glass has, and the composition may really crystallise or unmix.", "cell": "Number 6 of 6. One cell's values scatter about the glass's.", "atoms_in_the_cell": {"Al": 22, "Ba": 3, "O": 62, "Si": 13}, "structure": {"method": "A learned potential's quench, last relaxed in r²SCAN+rVV10 by our DFT code.", "cubic_cell_side_angstrom": 10.839, "positions_angstrom": {"Al": [[9.86, 8.26, 9.06], [9.45, 0.98, 3.66], [2.36, 8.03, 9.14], [7.67, 7.77, 0.61], [7.89, 4.6, 6.96], [10.77, 7.95, 2.7], [7.99, 1.49, 5.85], [8.73, 4.16, 4.45], [6.4, 9.41, 8.87], [0.56, 5.43, 3.01], [0.66, 0.86, 1.9], [6.46, 6.04, 2.48], [10.37, 5.95, 6.97], [6.68, 2.43, 1.77], [6.01, 3.81, 4.56], [4.47, 3.97, 8.52], [10.84, 6.36, 10.73], [8.9, 4.85, 1.59], [2.53, 10.83, 7.39], [5.23, 6.52, 9.18], [8.41, 5.86, 9.49], [8.8, 9.27, 4.96]], "Ba": [[10.28, 2.92, 9.74], [4.73, 0.35, 3.72], [2.1, 3.04, 5.78]], "O": [[3.89, 0.89, 6.8], [1.49, 0.49, 6.05], [0.28, 0.28, 3.77], [2.83, 6.47, 5.64], [9.37, 4.95, 5.93], [9.81, 4.73, 3.15], [8.58, 0.64, 10.21], [1.71, 0.87, 8.7], [9.19, 7.45, 10.48], [5.17, 5.11, 1.87], [2.59, 9.19, 7.89], [9.22, 2.41, 4.64], [4.75, 5.56, 7.62], [0.89, 2.58, 2.05], [5.95, 7.63, 1.65], [0.43, 0.69, 0.13], [8.0, 6.35, 1.72], [2.58, 6.43, 8.47], [9.4, 6.76, 8.19], [3.08, 3.72, 1.14], [0.59, 4.73, 7.65], [1.8, 9.03, 4.9], [0.13, 6.48, 1.64], [5.82, 8.0, 7.97], [5.46, 2.79, 0.59], [2.13, 9.64, 10.41], [8.36, 9.35, 1.05], [4.7, 4.86, 10.05], [1.12, 5.06, 10.18], [3.16, 2.28, 3.55], [9.41, 8.47, 3.57], [3.81, 9.04, 1.5], [1.91, 4.49, 3.4], [5.43, 2.7, 7.95], [10.47, 10.07, 8.98], [8.21, 9.37, 8.65], [8.28, 0.11, 4.61], [0.87, 6.92, 3.91], [6.3, 1.04, 6.04], [5.25, 7.2, 5.53], [6.98, 0.71, 1.58], [6.06, 9.15, 10.57], [7.47, 8.61, 5.86], [1.03, 8.95, 1.84], [7.32, 3.4, 5.8], [10.24, 9.72, 5.88], [4.59, 4.53, 5.28], [0.65, 7.7, 9.68], [8.79, 1.05, 7.52], [2.76, 3.77, 8.39], [6.07, 2.51, 3.43], [2.36, 0.27, 1.89], [9.49, 5.07, 10.77], [5.84, 0.12, 8.46], [7.15, 6.11, 6.82], [7.11, 5.06, 3.87], [4.1, 7.57, 10.2], [8.11, 3.35, 1.56], [9.55, 0.74, 1.92], [8.25, 4.33, 8.6], [6.85, 6.59, 9.99], [0.48, 7.26, 6.44]], "Si": [[2.32, 9.66, 1.25], [8.92, 0.0, 8.74], [1.04, 10.73, 9.75], [6.53, 7.52, 6.51], [2.34, 3.18, 2.5], [1.57, 7.45, 5.31], [4.94, 8.34, 0.57], [4.33, 5.95, 6.03], [1.8, 5.06, 8.72], [8.33, 0.09, 0.97], [5.39, 1.19, 7.36], [4.6, 4.12, 0.73], [0.71, 10.27, 5.16]]}}, "density": {"method": "The volume that VASP's r²SCAN+rVV10 gave after the learned potential's quench.", "known_error": "It was 4% from the measured density (root mean square) in 45 oxide glasses and dense films.", "g_per_cm3": 3.08}, "thermal_conductivity": {"method": "Calculated by the harmonic theory of Allen and Feldman, in r²SCAN+rVV10 without spin, by our plane-wave PAW DFT code. That relaxed the cell's atoms again at its volume, to 0.003 eV/Å, and found its force constants by perturbation theory, at 500 eV and Γ. They were interpolated to 4×4×4 wavevectors, with the long-ranged forces of the Born charges. A mode's diffusivity sums its couplings to the others by the heat flux, and we gave that sum's delta function a Gaussian's standard deviation of 1.5 meV, which is four spacings of the lower half of the modes. The modes have Bose–Einstein statistics, and the structure is frozen at every temperature. Anharmonicity, the long free paths of sound waves, any electrons' heat and a film's interfaces are left out.", "known_error": "It usually reads low, and it failed its check on films. For about 55 bulk oxide glasses at room temperature, it gave a median 0.8 of the measured value, and 0.65 to 1.1 for eight in ten. About a quarter of those were measured as diffusivities, which we multiplied by our own heat capacities. For 19 oxide and nitride films the median was 0.8 too, but that range was 0.5 to 1.6, and it predicted the changes between one laboratory's films no better than assuming none. In–Zn and In–Ga–Zn oxides read 0.45 to 0.75, and no oxide of Hf or Zr could be checked. Other temperatures are nearly unchecked, and the cold values can be much lower still, as Si₃N₄'s was at 100 K.", "at_300_k_w_per_m_k": 0.978, "along_x_y_and_z_at_300_k_w_per_m_k": [1.06, 0.906, 0.963], "by_temperature_w_per_m_k": {"100 K": 0.434, "150 K": 0.64, "200 K": 0.789, "250 K": 0.898, "300 K": 0.978, "400 K": 1.08, "500 K": 1.15, "600 K": 1.18}}, "dielectric_response": {"method": "Perturbation theory in r²SCAN+rVV10 by our DFT code, on a shifted 2×2×2 mesh, with the ions' part from the harmonic modes at Γ. One soft mode can dominate that part in a cell.", "known_error": "These weren't themselves checked against measurements. In 356 oxide cells both constants were a median 2% above those of a method in VASP, whose static constant erred by about 25% against measured oxides. That one was 1.6 to 1.8 times too high for five of nine films with much La or Zr, and only 0.4 to 0.6 of the four highest measured constants, those of Nb₂O₅, SrTa₂O₆, LaLuO₃ and a bismuth borate.", "electronic_dielectric_constant": 2.61, "static_dielectric_constant": 7.73, "mean_born_charges_e": {"Al": 2.71, "Ba": 2.65, "O": -1.75, "Si": 3.16}}, "run_times": ["r²SCAN+rVV10 relaxation, perturbation theory with a field and Allen–Feldman sums in our DFT code (100 atoms): 420 s on 16 vCPUs (AMD EPYC)."]}